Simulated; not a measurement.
{"formula": "Cr3Ir", "space_group": "Pm-3n", "property": "phonon-limited electrical resistivity", "method": {"name": "An attempt at harmonic phonons and their coupling to the electrons by linear response in r²SCAN, without spin–orbit coupling, and then at the Boltzmann equation, whose result our own script scales to the converged plasma energy", "program": "dft", "known_error": "In our tests, several metals that have been made had an imaginary phonon in PBEsol, and of the 48 that didn't, three had one in r²SCAN."}, "notes": ["The remaining notes are on the crystal's structure and ground state.", "A real form can lie above another if it is made at high pressure or temperature. DFT can also misrank two forms, as r²SCAN puts rutile above anatase, and hcp Co above bcc.", "r²SCAN puts the magnetic metals Cr, Fe and Co too low in energy beside many of their compounds, so one that has been made can seem unstable, most of all where that element is among its competing phases.", "r²SCAN can give a metal moments that are too large, or that the real one lacks, and can choose the wrong order."], "caution": "Some of these results are doubtful; see the notes after them.", "structure": {"cell": {"a": 4.716}, "sites": [["Cr", "6c", 0.25, 0, 0.5], ["Ir", "2a", 0, 0, 0]], "relaxed_in": "r²SCAN", "starting_structure": "a measured one from the Crystallography Open Database"}, "values": {"resistivity_300K_microohm_cm": null}, "ground_state": {"method": "r²SCAN", "program": "dft", "energy_above_hull_meV_per_atom": 89, "magnetic_order": "antiferromagnetic"}, "notes_on_the_results": {"notes": ["No value is given. The ground state has moments, which a run in PBEsol didn't keep, and this calculation is of the crystal without them.", "In r²SCAN it has an imaginary harmonic phonon, of 4.6i meV at q = (0.5, 0, 0) in the reciprocal axes of the cell that is given. The crystal may distort, or be held by its atoms' own motion, or the functional may be wrong. A mode this small can also come from too few k-points. Over the two modes of that frequency, Cr has 84% of the atoms' mean square displacement and Ir 16%. Of the mean square motion between Cr and its nearest neighbours (Cr), nearly all is across the bonds. There were 2 runs, in which the phonons' mesh, the k-points and the Fermi surface's mesh stood for supercells of the following widths. At 14, 28 and 83 Å, some phonons came out imaginary between the calculated wavevectors, and λ was 1.79. At 16, 32 and 96 Å, a calculated phonon was imaginary, at 4.6i meV. The last run that gave numbers is the one at 14, 28 and 83 Å. Its electrons' mean free path would be only a few atomic spacings, where the Boltzmann equation fails. The run's numbers follow all the same. They may be far off.", "The DFT code relaxed the crystal again in r²SCAN, where its volume is 6.5% smaller. Linear response gave its harmonic phonons and their coupling to the electrons, on a mesh that stands for a supercell 14 Å wide. The electrons' smearing of 0.4 eV, with which the phonons were calculated, can hide a weak charge-density wave. For the sums over the Fermi surface, the phonons and their coupling were interpolated onto a much denser mesh.", "By the Boltzmann equation, phonons give a perfect crystal 128 μΩ cm at 300 K.", "Carriers, in r²SCAN: a plasma energy of 4.12 eV, 1.27 states per eV per atom at the Fermi level, and a root mean square speed of 0.25 × 10⁶ m/s.", "Scattering: λ = 1.79, and λ_tr = 2.00 with each collision counted by how much it turns the current. Half of λ_tr comes from phonons under 10.7 meV. The lifetime, by Drude's formula, is 2.24 fs.", "In μΩ cm, the resistivity is 1207 λ_tr over the square of the plasma energy in eV, times 0.97 for how fully 300 K excites the phonons, and times 0.94 for the rest: the current favours the states that scatter least, and the bands change within kT of the Fermi level. With only the temperature and the phonons' excitation changed, as in Ziman's formula, it rises by 0.355% per K at 300 K, and falls to 23.8 μΩ cm at 77 K, where that formula errs high. Half of the resistivity at 77 K comes from phonons under 8.6 meV.", "The mean free path, weighted by the current, is 0.650 nm. That is so short that a real crystal's resistivity would begin to saturate, below this value. A square wire 8 nm wide along an edge of the cubic cell would have 134 μΩ cm, if its walls scatter every electron diffusely. Wires in other directions may differ: in our two tests on cubic metals, they gave up to 7% more in NiAl, and about twice as much in ReO₃.", "By Drude's formula, the resistivity is scaled from the plasma energy on the Fermi surface's mesh to the converged one. The mean free path isn't scaled, and its change with the mesh isn't given. With an eighth of the points on the mesh for the Fermi surface, the resistivity comes out 5% lower, and the wire's differs by 5%. The full mesh's density of states is within 3% of the converged one. These numbers are from the run at 14, 28 and 83 Å. The phonons were calculated directly at none of the wavevectors that would double the primitive cell, so an instability there could be missed. The usual correction of the interpolated phonons, from a finer mesh of k-points, couldn't be had, so they are interpolated plainly, which can put λ a fifth or more off.", "Its λ is over 1.3, and one so large is often overstated. In our test, three compounds with one got about two to four times the λ that measurements give. The resistivity rises with λ. Spin fluctuations are left out, and if they are strong here they would add to the resistivity. Spin–orbit coupling is left out, which may matter with Ir.", "The remaining notes are on the crystal's structure and ground state.", "Another structure of this formula, one built by analogy with a form of Mn₃Ir, in space group Cmcm, lies 7 meV per atom below the crystal.", "In its magnetic order, a distortion strains the crystal by up to 1.2%, which is averaged out in the structure that is given."]}, "run_times": {"this_property": ["r²SCAN single point, 2 runs (8 atoms): 4 s (5×5×5 k-mesh) and 7 s (11×11×11 k-mesh) on 4 vCPUs (AMD EPYC).", "r²SCAN relaxation (8 atoms, 500 k-points, 5 steps): 11 s on 4 vCPUs (AMD EPYC).", "r²SCAN DFPT electron–phonon coupling with its ground state, Boltzmann resistivity and Eliashberg equations (8 atoms, 6×6×6 k-mesh, 3×3×3 q-mesh, 18×18×18 fine k- and q-mesh): 6.5 min on 16 vCPUs (AMD EPYC).", "r²SCAN DFPT electron–phonon coupling with its ground state, Boltzmann resistivity and Eliashberg equations, stopped early after an imaginary phonon (8 atoms, 256 k-points, 32-point q-mesh): 67 s on 60 vCPUs (Intel Xeon).", "Together these used 2.9 vCPU-hours."]}}